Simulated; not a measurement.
{"formula": "BiCuO2", "space_group": "C2/m", "property": "Seebeck coefficient against doping and temperature", "of": {"carriers": "holes"}, "method": {"name": "Boltzmann equation at a constant relaxation time, on r²SCAN's bands with spin–orbit coupling", "program": "The DFT code and BoltzTraP2 26.3.1", "known_error": "In our tests on 18 doped crystals with gaps under 1 eV in r²SCAN, it missed 76 measured coefficients by 24 μV/K in the median, and nine in ten by under 100."}, "notes": ["BoltzTraP2 interpolated the bands from 333 k-points that symmetry leaves distinct, and misses further points near the edges by about 1 meV.", "Each mass is that of one parabolic band with as many holes and the same conductivity or Seebeck coefficient. Those are of the holes alone, and count the undoped crystal's own among them.", "The values without an axis are for grains of all orientations side by side. In so low a symmetry the axes are the conductivity's principal ones, which are found anew at each doping and temperature.", "While one sign of carrier conducts, the coefficient depends on how the relaxation time changes with energy, and not on its length. The second set of values has scattering in proportion to the density of states, which in doped crystals missed measurements by more, nearly always falling short, and sometimes had the wrong sign.", "Doping only moves the Fermi level in the static crystal's bands, which is crude at 10²¹ per cm³. Phonon drag and polarons are left out, and whether the crystal can be so doped or so heated isn't calculated.", "The remaining notes are on the crystal's structure and ground state.", "r²SCAN binds monovalent Cu in oxides too weakly against divalent Cu and the metal, by about 0.1 eV for each Cu atom in our test against measurement. So it makes Cu₂O unstable against CuO and Cu, though the real one is stable.", "r²SCAN puts Cu's and Ag's filled d levels too high, so such a compound's gap is typically 0.8 to 1.5 eV too narrow, and can close.", "With spin–orbit coupling a gap in r²SCAN is usually too narrow, so it needn't be nearer the real one than the gap without."], "caution": "Some of these results are doubtful; see the notes after them.", "values": {"net_doping_per_cm3": [1e+18, 1e+19, 1e+20, 1e+21], "seebeck_coefficient_microvolt_per_K": {"300 K": [742, 543, 345, 148], "600 K": [795, 601, 403, 205], "900 K": [-249, 578, 447, 252]}, "seebeck_coefficient_with_scattering_by_density_of_states_microvolt_per_K": {"300 K": [717, 519, 324, 146], "600 K": [548, 580, 384, 185], "900 K": [-563, -364, 381, 216]}, "seebeck_coefficient_by_axis_microvolt_per_K": {"best conducting": {"300 K": [730, 531, 333, 134], "600 K": [788, 592, 394, 198], "900 K": [-216, 604, 444, 249]}, "second": {"300 K": [759, 560, 362, 166], "600 K": [804, 610, 411, 212], "900 K": [-245, 586, 448, 250]}, "third": {"300 K": [736, 538, 338, 134], "600 K": [784, 603, 405, 211], "900 K": [-306, 435, 461, 270]}}, "conductivity_over_relaxation_time_1e18_per_ohm_m_s": {"300 K": [0.0081, 0.081, 0.8, 7.4], "600 K": [0.0063, 0.062, 0.62, 5.8], "900 K": [0.025, 0.052, 0.49, 4.7]}, "conductivity_over_relaxation_time_by_axis_1e18_per_ohm_m_s": {"best conducting": {"300 K": [0.013, 0.13, 1.2, 11], "600 K": [0.0089, 0.089, 0.88, 8.1], "900 K": [0.03, 0.071, 0.68, 6.4]}, "second": {"300 K": [0.0094, 0.094, 0.93, 9.2], "600 K": [0.0082, 0.082, 0.81, 7.8], "900 K": [0.025, 0.069, 0.66, 6.3]}, "third": {"300 K": [0.0023, 0.023, 0.22, 1.9], "600 K": [0.0017, 0.017, 0.17, 1.5], "900 K": [0.019, 0.016, 0.14, 1.3]}}, "undoped_seebeck_coefficient_microvolt_per_K": {"600 K": -651, "900 K": -454}, "undoped_seebeck_coefficient_with_scattering_by_density_of_states_microvolt_per_K": {"600 K": -778, "900 K": -508}, "undoped_seebeck_coefficient_by_axis_microvolt_per_K": {"best conducting": {"600 K": -634, "900 K": -443}, "second": {"600 K": -744, "900 K": -508}, "third": {"600 K": -546, "900 K": -394}}, "undoped_conductivity_over_relaxation_time_1e18_per_ohm_m_s": {"600 K": 0.001, "900 K": 0.041}, "undoped_conductivity_over_relaxation_time_by_axis_1e18_per_ohm_m_s": {"best conducting": {"600 K": 0.0012, "900 K": 0.049}, "second": {"600 K": 0.0011, "900 K": 0.043}, "third": {"600 K": 0.00077, "900 K": 0.03}}, "undoped_carriers_of_each_sign_per_cm3": {"600 K": 1.5e+16, "900 K": 6.4e+17}, "fermi_level_below_the_valence_band_top_eV": {"300 K": [-0.16, -0.11, -0.04, 0.03], "600 K": [-0.38, -0.26, -0.14, -0.01], "900 K": [-0.6, -0.44, -0.26, -0.07]}, "conductivity_mass_in_electron_masses": {"300 K": [3.5, 3.5, 3.5, 3.8], "600 K": [4.5, 4.5, 4.5, 4.8], "900 K": [5.7, 5.7, 5.7, 6.0]}, "seebeck_mass_in_electron_masses": {"300 K": [6.8, 6.8, 6.8, 6.0], "600 K": [5.3, 5.3, 5.3, 5.0], "900 K": [5.0, 5.0, 5.0, 4.9]}, "highest_power_factor_over_relaxation_time_1e10_W_per_m_K2_s": {"300 K": 17, "600 K": 25, "900 K": 30}, "doping_at_that_power_factor_per_cm3": {"300 K": 7e+20, "600 K": 1e+21, "900 K": 1e+21}, "seebeck_coefficient_at_that_power_factor_microvolt_per_K": {"300 K": 184, "600 K": 205, "900 K": 252}, "gap_of_these_bands_eV": 0.97}, "structure": {"cell": {"a": 11.408, "b": 3.594, "c": 6.799, "beta": 99.35}, "sites": [["Bi", "4i", 0.2442, 0, 0.7363], ["Cu", "2a", 0, 0, 0], ["Cu", "2d", 0, 0.5, 0.5], ["O", "4i", 0.1515, 0, 0.1294], ["O", "4i", 0.3415, 0, 0.4897]], "relaxed_in": "r²SCAN", "starting_structure": "a calculated one from the Alexandria database"}, "ground_state": {"method": "r²SCAN", "program": "dft", "energy_above_hull_meV_per_atom": 100, "magnetic_order": "none"}, "notes_on_the_results": {"notes": ["The undoped crystal's own electrons and holes change the coefficient by 10 μV/K or more up to 10¹⁹ per cm³ at 900 K, and the second set's often at heavier doping and lower temperature too. Those values, of which some even have their sign reversed, hang on the gap, and on giving electrons and holes the same relaxation time. r²SCAN usually makes a gap too narrow. HSE06 gives these bands a gap of 1.86 eV.", "The bands have a gap of 0.97 eV, against a gap of 1.16 eV without spin–orbit coupling.", "Within 0.3 eV of their top, the valence bands have maxima at a point near k = (0.99, 0.44, 0) (2 valleys), at a point near k = (0.81, 0.35, −0.08) (2 valleys, 0.15 eV lower) and at the zone-boundary point k = (0.5, 0.5, −0.5) (one valley, 0.28 eV lower). Here k is in the reciprocal axes of the conventional cell. Valleys with a barrier of under 15 meV between them count as one.", "The undoped values hang on the gap, and the coefficient above all on the assumption that electrons and holes have the same relaxation time. At 600 K they hold only for a perfect crystal, since a real one's defects can outnumber so few carriers. At 600 K the coefficient can be tens of μV/K off, since the sums count no state over 18 kT from the Fermi level. At 300 K the gap is too wide for the sums to give them.", "The highest power factor is sought among the dopings of 10¹⁷ to 10²¹ per cm³ that give the coefficient the carriers' own sign, and leave the Fermi level within 0.5 eV of the gap. At 600 and 900 K it is still rising at one of those limits.", "The remaining notes are on the crystal's structure and ground state.", "Another structure of this formula, one from the Materials Project in space group P2_1/m, lies 51 meV per atom below the crystal."]}, "run_times": {"this_property": ["r²SCAN+SOC single point with band energies, 3 runs (8 atoms, 80 k-points): from 10 s (bands at 42 k-points) to 30 s (bands at 240 k-points) on 16 vCPUs (AMD EPYC), summing to 57 s.", "BoltzTraP2, band interpolation and Boltzmann transport (8 atoms, 10 bands, 333 irreducible k-points): 8 s on 4 vCPUs (AMD EPYC).", "BoltzTraP2, band interpolation and search for valleys (8 atoms, 10 bands, 333 irreducible k-points): 4 s on 4 vCPUs (AMD EPYC).", "Together these used 16 vCPU-minutes."]}}